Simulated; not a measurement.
{"material": "amorphous SiO₂/largely crystalline HfO₂ with an oxide layer of 50% Mg and 50% Ti", "family": "dipole layers between amorphous silica and largely crystalline hafnia", "design": {"dopant": "Mg", "codopant": "Ti", "share": 50}, "added_cations_1e14_per_cm2": {"Mg": 3.63, "Ti": 3.63}, "method": "Learned potentials made this structure. NEP89 quenched the two films, and PET-MAD relaxed them, and then, with every mass set to 25 u, melted the middle of the stack at 5000 K, held it at 3200 K for 4.5 ps, cooled it to 1400 K in 9 ps and then to 100 K, and relaxed it. r²SCAN at 500 eV (PAW, Γ point, dipole correction) then relaxed it for up to 12 steps, towards 0.12 eV/Å. Atoms tagged 0 stayed where the potentials put them, and those tagged 2 moved as one body. The undoped stacks' and crystalline oxides' values were calculated beforehand in the DFT code, with the same PAW files. A threshold shift is the vacuum step of a blank, which is the same stack with a layer of HfO₂, less this stack's.", "check_against_measurements": "This method missed its check: for six elements, differences between mean shifts were 0.32 V off, where 0.25 was allowed and predicting no change gives 0.44. That supports a large change's direction, and not its size. The other quantities are unchecked. Measured with Ti alone, in other stacks: about +0.25 V for 1 nm of its oxide (Maeng et al., Applied Physics Letters 96, 082905, 2010).", "limits": "There is no silicon channel, gate metal or fixed charge, and the layer was put at the interface by hand. The potentials have no explicit long-range electrostatics. PET-MAD's energies favour large dipoles more than r²SCAN's do, so it probably exaggerates differences between layers. The slab's free faces can set its gap. The melt's height is fixed by an assumed volume for each oxide, which the added thickness mostly repeats.", "note": "This is one small glass. Its step scatters from glass to glass by 0.6 to 1.2 V, depending on the layer, so only the mean of many is a prediction. A state's shares are as the DFT code divides it among the atoms, and another division would give other shares.", "zero_of_the_shifts": "The blank only adds HfO₂ to HfO₂, which should shift nothing, yet its vacuum step lies 0.26 ± 0.05 V from that of the stack with no layer, for an unknown cause. So the zero of these shifts is unsure by about that much, and those from the blank were mostly more negative than the measured ones. This layer's mean shift is negative from the blank and positive from the stack with no layer, so the calculation doesn't show which way it moves a threshold.", "threshold_shift_of_all_cells_V": {"mean": -0.203, "standard_error": 0.084, "cells": 128, "mean_from_the_stack_with_no_layer": 0.062}, "r2SCAN": {"vacuum_step_hafnia_less_silica_eV": -0.439, "slab_gap_eV": 2.889, "highest_filled_state_shares": {"O": 0.95, "Si": 0.04, "Hf": 0.0, "Ti": 0.0, "Mg": 0.01}, "lowest_empty_state_shares": {"O": 0.19, "Si": 0.02, "Hf": 0.0, "Ti": 0.79, "Mg": 0.0}, "threshold_shift_V": -1.352, "largest_force_left_eV_per_angstrom": 0.113, "dopants": {"Mg": {"effective_coordination_number": 4.16, "oxygen_bond_angstrom": 2.003, "share_of_its_oxygens_on_Si": 0.61, "share_of_its_oxygens_on_Hf": 0.22}, "Ti": {"effective_coordination_number": 4.1, "oxygen_bond_angstrom": 1.863, "share_of_its_oxygens_on_Si": 0.47, "share_of_its_oxygens_on_Hf": 0.35}}, "Si_O_Si_bridges": 43, "oxygens_on_one_Si": 11, "O_O_bonds": 0}, "structure_from_the_learned_potentials": {"cell_angstrom": [10.5, 10.5, 29.0], "elements": "O O Si O Si O Si O O O O Si O Si O O Si O O O O O O Si O O O O Si O O O Si Si Si O O Si O O Si O Si O O Si Si O O Si O Si Si O Si Si O O O O O O O O O O O Si O O Si Si Hf O O Hf O Hf Hf O O O O O O Hf O Hf O O O O O Hf Hf O Hf Hf O O Hf Hf O O Hf Hf Hf O O Hf O Hf O O O O O O Hf Hf O O O Hf O Hf O O O O O O O O O O O O Hf O O O Hf Hf Ti O Mg O O O O O O O O O Ti Mg O Mg Ti Mg Ti O", "tags": "11100011000100101010111111001111011110100100110001010000101110011011010122222211221222221121222212211121121121211122221212121121112111112112112111111111111111111111", "positions_angstrom": [[4.028, 3.219, 9.889], [3.663, 5.962, 10.228], [0.614, 7.643, 11.517], [10.055, 2.446, 9.277], [4.059, 4.326, 6.327], [10.076, 6.903, 8.118], [4.123, 7.477, 10.847], [8.376, 1.219, 12.796], [9.13, 8.247, 6.24], [6.52, 6.773, 8.082], [8.006, 0.011, 6.172], [5.406, 0.557, 11.533], [5.602, 4.932, 6.261], [1.937, 6.441, 6.019], [1.186, 7.306, 10.035], [5.473, 0.71, 6.909], [6.11, 8.483, 12.638], [7.048, 4.171, 8.314], [6.009, 1.983, 12.022], [9.766, 10.467, 8.025], [9.096, 0.366, 10.51], [5.356, 7.93, 9.896], [4.996, 0.94, 9.974], [3.468, 1.625, 9.741], [7.381, 5.665, 10.674], [9.704, 6.853, 11.673], [3.003, 5.303, 5.481], [2.064, 6.485, 7.644], [9.646, 0.054, 12.047], [7.336, 7.457, 12.571], [1.636, 4.194, 9.634], [4.798, 7.558, 12.351], [3.913, 1.186, 6.753], [8.171, 6.947, 11.307], [8.002, 4.426, 9.844], [4.162, 9.493, 15.98], [1.533, 7.097, 12.658], [9.46, 9.825, 6.535], [7.675, 3.05, 10.518], [7.665, 1.368, 8.366], [1.809, 9.397, 6.276], [8.082, 8.002, 10.065], [6.841, 5.403, 7.258], [6.835, 9.361, 8.285], [9.007, 9.529, 13.187], [0.192, 3.655, 10.18], [6.793, 7.977, 9.14], [0.389, 10.054, 5.751], [3.007, 0.001, 6.044], [7.237, 2.35, 13.032], [3.948, 2.685, 6.035], [3.184, 4.614, 9.404], [1.074, 7.456, 8.479], [0.328, 6.162, 5.714], [9.141, 1.09, 9.041], [9.542, 6.713, 6.592], [1.8, 2.67, 14.064], [3.537, 4.511, 7.808], [7.554, 3.888, 13.352], [9.756, 2.988, 14.229], [9.576, 4.781, 9.75], [3.166, 1.264, 8.199], [1.465, 8.93, 7.839], [0.302, 3.404, 11.77], [3.079, 8.744, 10.938], [2.218, 7.992, 5.514], [0.434, 9.315, 11.559], [8.738, 4.256, 14.512], [8.254, 5.712, 6.479], [2.373, 1.082, 10.727], [6.946, 0.243, 7.415], [0.483, 2.56, 13.214], [9.798, 8.696, 23.082], [2.795, 2.199, 21.513], [8.044, 4.603, 23.508], [8.047, 0.789, 21.993], [9.793, 2.201, 21.51], [4.546, 0.789, 21.996], [4.774, 5.116, 18.118], [7.959, 1.284, 19.674], [2.795, 7.447, 21.497], [1.046, 9.841, 23.514], [1.057, 8.746, 19.657], [8.05, 9.845, 23.514], [9.797, 4.919, 21.694], [6.297, 8.698, 23.086], [6.295, 10.174, 21.704], [1.048, 6.034, 21.976], [9.87, 1.035, 17.926], [8.179, 10.278, 15.952], [4.543, 9.844, 23.519], [2.853, 5.927, 18.01], [9.802, 7.447, 21.494], [2.797, 3.452, 23.095], [6.296, 3.455, 23.09], [8.044, 2.159, 23.466], [2.704, 2.354, 19.304], [9.795, 3.453, 23.092], [9.798, 10.173, 21.698], [6.375, 9.35, 17.952], [4.434, 10.073, 17.884], [8.097, 5.197, 17.742], [4.548, 2.157, 23.47], [6.342, 6.458, 17.752], [6.364, 7.767, 19.361], [1.046, 0.788, 21.992], [9.909, 2.305, 19.438], [1.024, 6.24, 19.842], [1.046, 7.398, 23.452], [9.812, 7.618, 19.35], [1.047, 4.597, 23.51], [0.969, 4.888, 18.261], [7.972, 4.211, 15.969], [4.467, 8.723, 19.422], [6.296, 4.92, 21.688], [8.049, 7.405, 23.448], [6.292, 2.2, 21.51], [2.798, 4.917, 21.696], [2.761, 7.542, 19.345], [8.047, 6.038, 21.974], [2.825, 0.901, 17.934], [4.548, 4.601, 23.51], [8.084, 6.302, 19.757], [2.796, 8.696, 23.084], [1.048, 1.006, 19.845], [8.242, 10.205, 18.003], [1.042, 2.154, 23.467], [4.659, 6.288, 19.857], [9.829, 8.994, 17.8], [6.746, 4.009, 18.666], [6.298, 7.45, 21.496], [1.487, 7.512, 15.575], [1.089, 3.568, 19.807], [2.594, 8.828, 17.717], [9.478, 5.63, 14.351], [9.553, 3.86, 18.302], [4.55, 7.404, 23.448], [6.336, 9.744, 11.559], [6.092, 2.285, 19.402], [2.796, 10.172, 21.701], [4.348, 3.523, 19.289], [4.545, 0.996, 19.846], [4.547, 6.036, 21.975], [1.012, 10.194, 18.144], [7.779, 10.387, 14.285], [5.881, 1.438, 17.52], [6.157, 2.559, 9.514], [2.483, 9.662, 13.769], [9.901, 6.26, 17.767], [1.979, 3.307, 17.465], [5.018, 4.079, 16.395], [6.159, 9.345, 14.025], [0.386, 0.98, 12.638], [4.139, 1.688, 15.386], [1.28, 10.495, 16.106], [6.711, 1.675, 14.489], [2.292, 9.035, 15.637], [0.592, 6.545, 14.214], [8.135, 8.86, 19.625], [4.394, 10.497, 14.356], [2.312, 10.079, 12.029], [2.184, 2.007, 15.876], [5.598, 2.457, 15.951], [4.136, 0.307, 12.442]]}, "structure_after_r2SCAN": {"cell_angstrom": [10.5, 10.5, 29.0], "elements": "O O Si O Si O Si O O O O Si O Si O O Si O O O O O O Si O O O O Si O O O Si Si Si O O Si O O Si O Si O O Si Si O O Si O Si Si O Si Si O O O O O O O O O O O Si O O Si Si Hf O O Hf O Hf Hf O O O O O O Hf O Hf O O O O O Hf Hf O Hf Hf O O Hf Hf O O Hf Hf Hf O O Hf O Hf O O O O O O Hf Hf O O O Hf O Hf O O O O O O O O O O O O Hf O O O Hf Hf Ti O Mg O O O O O O O O O Ti Mg O Mg Ti Mg Ti O", "tags": "11100011000100101010111111001111011110100100110001010000101110011011010122222211221222221121222212211121121121211122221212121121112111112112112111111111111111111111", "positions_angstrom": [[4.046, 3.176, 9.885], [3.669, 5.923, 10.216], [0.618, 7.556, 11.498], [10.055, 2.446, 9.277], [4.059, 4.326, 6.327], [10.076, 6.903, 8.118], [4.099, 7.445, 10.818], [8.374, 1.088, 12.73], [9.13, 8.247, 6.24], [6.52, 6.773, 8.082], [8.006, 0.011, 6.172], [5.375, 0.46, 11.507], [5.602, 4.932, 6.261], [1.937, 6.441, 6.019], [1.191, 7.241, 10.018], [5.473, 0.71, 6.909], [6.088, 8.376, 12.608], [7.048, 4.171, 8.314], [6.038, 1.896, 11.9], [9.766, 10.467, 8.025], [9.113, 0.307, 10.473], [5.354, 7.904, 9.895], [4.96, 0.852, 9.954], [3.459, 1.588, 9.742], [7.386, 5.616, 10.633], [9.698, 6.792, 11.668], [3.003, 5.303, 5.481], [2.064, 6.485, 7.644], [9.634, -0.04, 12.008], [7.304, 7.347, 12.542], [1.657, 4.142, 9.645], [4.751, 7.495, 12.332], [3.913, 1.186, 6.753], [8.172, 6.884, 11.284], [8.028, 4.39, 9.801], [4.115, 9.185, 15.894], [1.571, 6.956, 12.581], [9.46, 9.825, 6.535], [7.748, 3.015, 10.495], [7.665, 1.368, 8.366], [1.809, 9.397, 6.276], [8.08, 7.973, 10.07], [6.841, 5.403, 7.258], [6.835, 9.361, 8.285], [9.001, 9.407, 13.13], [0.204, 3.63, 10.192], [6.793, 7.977, 9.14], [0.389, 10.054, 5.751], [3.007, 0.001, 6.044], [7.241, 2.216, 12.967], [3.948, 2.685, 6.035], [3.196, 4.575, 9.405], [1.074, 7.456, 8.479], [0.328, 6.162, 5.714], [9.141, 1.09, 9.041], [9.542, 6.713, 6.592], [1.814, 2.505, 14.034], [3.537, 4.511, 7.808], [7.577, 3.744, 13.273], [9.756, 2.795, 14.2], [9.605, 4.767, 9.746], [3.166, 1.264, 8.199], [1.465, 8.93, 7.839], [0.315, 3.333, 11.775], [3.064, 8.714, 10.882], [2.218, 7.992, 5.514], [0.427, 9.222, 11.529], [8.752, 4.085, 14.432], [8.254, 5.712, 6.479], [2.352, 1.065, 10.721], [6.946, 0.243, 7.415], [0.496, 2.435, 13.184], [9.71, 8.33, 22.972], [2.706, 1.833, 21.403], [7.955, 4.237, 23.398], [7.958, 0.423, 21.883], [9.704, 1.835, 21.4], [4.457, 0.423, 21.886], [4.678, 4.778, 18.017], [7.874, 0.932, 19.566], [2.706, 7.081, 21.387], [0.958, 9.475, 23.404], [0.972, 8.402, 19.544], [7.961, 9.479, 23.404], [9.708, 4.554, 21.584], [6.208, 8.332, 22.976], [6.206, 9.808, 21.594], [0.959, 5.669, 21.866], [9.796, 0.708, 17.827], [8.103, 10.099, 15.896], [4.454, 9.478, 23.409], [2.765, 5.593, 17.915], [9.713, 7.081, 21.384], [2.708, 3.086, 22.985], [6.207, 3.09, 22.98], [7.956, 1.793, 23.356], [2.616, 2.01, 19.203], [9.706, 3.087, 22.982], [9.709, 9.808, 21.588], [6.292, 9.008, 17.856], [4.357, 9.749, 17.817], [8.014, 4.894, 17.684], [4.459, 1.791, 23.36], [6.24, 6.123, 17.662], [6.268, 7.427, 19.264], [0.958, 0.422, 21.882], [9.83, 1.964, 19.337], [0.935, 5.895, 19.74], [0.958, 7.033, 23.342], [9.729, 7.288, 19.25], [0.958, 4.231, 23.4], [0.87, 4.547, 18.171], [7.978, 4.038, 15.867], [4.382, 8.383, 19.339], [6.208, 4.554, 21.578], [7.96, 7.039, 23.338], [6.203, 1.834, 21.4], [2.71, 4.551, 21.586], [2.676, 7.198, 19.24], [7.958, 5.672, 21.864], [2.746, 0.589, 17.796], [4.459, 4.236, 23.4], [7.998, 5.954, 19.651], [2.707, 8.33, 22.974], [0.976, 0.655, 19.73], [8.145, 9.889, 17.952], [0.953, 1.788, 23.357], [4.573, 5.942, 19.749], [9.727, 8.673, 17.702], [6.653, 3.659, 18.544], [6.21, 7.084, 21.386], [1.552, 7.17, 15.495], [1.005, 3.222, 19.711], [2.533, 8.512, 17.627], [9.516, 5.432, 14.216], [9.45, 3.54, 18.248], [4.461, 7.038, 23.338], [6.322, 9.66, 11.553], [5.998, 1.954, 19.301], [2.708, 9.806, 21.591], [4.264, 3.177, 19.188], [4.454, 0.644, 19.725], [4.458, 5.67, 21.865], [0.919, 9.853, 18.03], [7.765, 10.248, 14.229], [5.806, 1.101, 17.427], [6.133, 2.523, 9.676], [2.462, 9.49, 13.691], [9.826, 5.943, 17.666], [1.896, 2.985, 17.379], [4.942, 3.773, 16.288], [6.139, 9.217, 13.998], [0.396, 0.866, 12.586], [4.071, 1.385, 15.307], [1.196, 10.156, 15.995], [6.678, 1.519, 14.39], [2.268, 8.735, 15.553], [0.652, 6.296, 14.101], [8.045, 8.517, 19.542], [4.34, 10.22, 14.301], [2.274, 10.024, 11.995], [2.127, 1.7, 15.817], [5.513, 2.155, 15.878], [4.118, 0.247, 12.434]]}, "run_times": ["melt and quench of 2 cells with the learned potential PET-MAD, 64 runs (164 atoms): 3,174 to 5,339 s each on 4 vCPUs (AMD EPYC, Intel Xeon).", "r²SCAN relaxation, 128 runs (164 atoms): 105 to 850 s each on 16 vCPUs (AMD EPYC, Intel Xeon).", "HSE06 single point, 4 runs (164 atoms): 424 to 1,184 s each on 16 vCPUs (AMD EPYC, Intel Xeon)."]}